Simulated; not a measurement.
{"formula": "HfTa2Ru", "space_group": "Immm", "property": "optical response and colour of a metal", "method": {"name": "r²SCAN", "program": "dft", "known_error": "In our tests on 21 metals, its reflectance near 633 nm missed the measured one by 4 percentage points in the median, but by 19 to 28 in copper, TiN and AuAl₂, and in an earlier test by 38 in VN."}, "notes": ["The spectrum is that of independent particles, without local fields or spin–orbit coupling. The free electrons' damping isn't calculated, but taken as 0.1 eV. The transitions between bands are smeared by 0.1 eV, and their lifetimes, which would smooth peaks and dips, are left out.", "A reflectance is a flat surface's at normal incidence, and the colour is that of its mirror reflection in daylight. They and ε are means over polarisations. The film is free-standing and has that mean ε, and the sunlight is AM1.5G. The sphere is far smaller than the wavelength, and a value for a range is a mean over photon energy.", "The lowest plasmon is taken as the first energy at which ε₁ rises through zero with an ε₂ under 2, or under 5 if that zero is sharp. The strongest peak of energy loss can lie far higher. Over 8 eV ε₁ often grazes zero, so the plasmon can be many eV wide, and another zero could have counted. Its energy hasn't been tested against measurement."], "values": {"unscreened_plasma_energy_of_free_electrons_eV": 5.38, "least_unscreened_plasma_energy_over_polarisations_eV": 3.97, "polarisation_of_plasmon_and_onset": "along b", "lowest_plasmon_eV": 21.29, "interband_onset_eV": null, "reflectance_percent": {"450 nm": 59, "550 nm": 59, "633 nm": 58, "650 nm": 58}, "permittivity_at_633_nm": {"ε1": 7.5, "ε2": 33}, "interband_ε2": {"0.5 eV": 27, "0.75 eV": 17, "1 eV": 22, "1.25 eV": 26, "1.5 eV": 29, "2 eV": 33, "3 eV": 22, "5 eV": 12}, "colour_CIELAB": {"L*": 81, "a*": 1, "b*": 0, "C*": 1}, "sunlight_absorbed_by_an_opaque_piece_percent": 41, "daylight_through_a_10_nm_film_percent": 15, "width_of_hyperbolic_range_eV": 0.0, "absorption_of_a_small_sphere_in_water_um2_per_um3": {"400 to 700 nm": 9.3, "700 to 1350 nm": 3.9}, "mean_interband_ε2_from_800_to_2500_nm": 24}, "structure": {"cell": {"a": 3.235, "b": 4.509, "c": 9.599}, "sites": [["Hf", "2a", 0, 0, 0], ["Ta", "4j", 0.5, 0, 0.2619], ["Ru", "2c", 0.5, 0.5, 0]], "relaxed_in": "r²SCAN", "starting_structure": "a calculated one from the Alexandria database"}, "ground_state": {"method": "r²SCAN", "program": "dft", "energy_above_hull_meV_per_atom": 74, "magnetic_order": "none"}, "notes_on_the_results": {"notes": ["The free electrons' plasma energy is 5.38 eV (5.9 along a, 6.1 along b and 4.0 along c). The plasmon is given for light polarised along b, where the crystal conducts best. That polarisation's ε₁ first rises through zero at 0.95 eV, but with an ε₂ of 28 that is too damped to count as a plasmon. The lowest zero that is sharp, or has little loss, is the plasmon at 21.29 eV.", "Up to 8 eV, the mean ε₂ of the transitions between bands has a local peak of 33 at 1.9 eV. For light polarised along b, the ε₂ of the transitions between bands is already over 1 at 0.3 eV, the lowest energy that is looked at, so no onset is given. A clear window, in which it stays under 1 just above the plasmon, is looked for only where the plasmon lies under 5 eV.", "At 633 nm, by axis, ε is 6.3 + 44i along a, 2.8 + 31i along b and 13 + 25i along c. Depending on the polarisation, it reflects 64% along a, 59% along b and 52% along c, a contrast of 11 points by the unrounded values.", "The absorption of a small sphere of it in water has no strong, clear peak between 0.5 and 5 eV, but rises to 44 μm² per μm³ by 5 eV. The sphere's plasmon needs ε₁ near −3.5 and a small ε₂.", "From 2.05 eV to 2.95 eV, ε₁ is negative for one polarisation and positive for another, and that is the widest of several such stretches. But to count as hyperbolic it has to be larger in size than ε₂ in both, and no such range is 0.05 eV wide. Within that stretch it comes nearest at 2.28 eV, where ε is −8.3 + 29i along a, 1.5 + 26i along b and 11 + 25i along c."]}, "run_times": {"this_property": ["r²SCAN single point with independent-particle optics (4 atoms, 960 k-points, 480-point k-mesh for the optics, 77 bands, k·p interpolation between the k-points): 84 s on 4 vCPUs (Intel Xeon)."]}}